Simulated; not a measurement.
{"formula": "TiSn3O8", "space_group": "Immm", "property": "point defect", "of": {"defect": "interstitial H"}, "method": {"name": "r²SCAN supercell at one k-point, searched from several starting structures in PBEsol, corrected for its size, and set against HSE06's band edges, with the energies of the states that are stable or nearly so from a larger supercell of 252 atoms", "program": "VASP 6.6.1, with our DFT code for the band edges and the permittivity, and pydefect 0.10.1 for the correction", "known_error": "This sort of defect wasn't checked systematically, but donors' levels deeper than 0.1 eV were 0.4 eV from measured ones on average, and anion vacancies' 0.6 eV; formation energies were 0.5 eV off for Schottky and Frenkel pairs, nearly all in halides, and a like calculation of neutral oxygen vacancies was 0.8 eV off; those tests had no larger supercell."}, "notes": ["Charges from +1 to −1 were calculated, in a supercell of 96 atoms whose images lie 11.3 Å apart. There, at one mean-value k-point, away from Γ, VASP relaxed 16 defect structures with PBEsol, and then, with r²SCAN, the best at each charge that the defect held. A relaxation stops, often at its first step in the second functional, once it is predicted to gain under 4 meV more in the first or 8 meV in the second, and that gain is counted. One that runs out of steps may have up to 50 meV left. The size correction (after Kumagai and Oba) uses a static permittivity of 19 to 23 by axis.", "Only its likeliest places were calculated, so a lower one may have been missed. Only the nearest neighbours are listed, so longer bonds may be left out. In such a compound of Ti, HSE06's gap may be too wide as well as too narrow, and the levels' depths err with it. The edges' error also passes into the formation energies of charged states, and of those with a shallow or localised carrier.", "The remaining notes are on the crystal's structure and ground state.", "The gap in r²SCAN is typically 20 to 30% too narrow, by our tests."], "caution": "Some of these results are doubtful; see the notes after them.", "structure": {"cell": {"a": 6.291, "b": 6.669, "c": 6.681}, "sites": [["Ti", "2a", 0, 0, 0], ["Sn", "2b", 0, 0.5, 0.5], ["Sn", "4f", 0.2492, 0.5, 0], ["O", "4g", 0, 0.2997, 0], ["O", "4h", 0, 0.1964, 0.5], ["O", "8m", 0.2392, 0, 0.1906]], "relaxed_in": "r²SCAN", "starting_structure": "an ordered model of a disordered alloy, made by putting other elements into a structure from the Materials Project or the Crystallography Open Database and relaxing it with the learned potential PET-OMat"}, "values": {"host_band_gap_eV": 3.76, "stable_charges": [1, 0], "further_charges_may_be_stable": true, "transition_levels": [{"charges": "+1/0", "above_valence_band_eV": 3.1, "below_conduction_band_eV": 0.66, "kind": "electron localised at the defect"}], "formation_energy_with_fermi_level_at_valence_band_top_eV": {"+1": -1.99, "0": 1.11}, "formation_energy_with_fermi_level_in_mid_gap_eV": -0.11, "growth_for_these_energies": {"favours_the_defect": "most", "chemical_potentials_from_elements_at_0_K_eV": {"H": -0.71}, "in_equilibrium_with": ["H₂ gas at 1000 K and 1 bar"]}, "unpaired_electrons": {"+1": 0, "0": 1}, "capture_of_a_carrier": {"charge_before": 0, "captures": "hole", "zero_phonon_line_eV": 3.1, "relaxation_energy_eV": 0.78, "mean_phonon_energy_meV": 78, "huang_rhys_factor": 10.0, "classical_barrier_to_nonradiative_capture_eV": 1.74, "emission_peak_if_radiative_eV": 2.33, "emission_width_at_300_K_eV": 0.61}}, "ground_state": {"method": "r²SCAN", "program": "our DFT code", "energy_above_hull_meV_per_atom": 28, "magnetic_order": "none"}, "notes_on_the_results": {"notes": ["Aligned by the mean electrostatic potential, HSE06's valence-band top lies 0.83 eV below r²SCAN's, and its conduction-band bottom 0.48 eV above r²SCAN's, whose gap is 2.46 eV with the supercell's settings. These values leave out spin–orbit coupling, which hardly changes the ground state's gap. Unless it is said below, a deep level stays put while those edges move, so its depth changes by that edge's shift.", "With r²SCAN, VASP also relaxed the states that are stable or nearly so in a larger supercell, of 252 atoms whose images lie 14.8 Å apart, and corrected them likewise. That changed their energies by −0.01 eV at +1 and −0.01 eV at 0 with the electron trapped. The results include those changes, while the structures, the relaxation that follows a capture and any other state's energy are the first cell's. Counting from the valence-band top, the first cell alone gave (+1/0) at 3.10 eV.", "At the level (+1/0) the electron is localised on a single Ti (one with 6 O neighbours). Its energy is taken from the orbital that it fills, in the distorted cell with that orbital empty, since r²SCAN would spread it out, and moves with the conduction-band bottom from r²SCAN to HSE06. It isn't known whether the defect can turn negative, since no starting structure put a second electron into the first one's distortion.", "At a charge of +1, it has 1 O at 0.99 Å. At a charge of 0 the defect has the localised electron. 88% of its orbital is on one Ti. The Ti's 6 bonds to O, of 1.85 to 2.24 Å, change by between −0.02 and +0.12 Å.", "At a charge of 0 the defect can capture a hole from the valence-band top, which frees 3.10 eV. The atoms then move, by 1.4 amu^½ Å in mass-weighted distance, and give 0.78 eV to phonons, so the emission peaks at 2.33 eV. Of that relaxation, 0.29 eV is the correction for the cell's size, mostly for the ions' polarisation beyond it. The motion and its forces are only those within the cell. By the forces that set off that motion, the phonons' mean energy is 78 meV, and so the Huang–Rhys factor is 10.0. That makes the band 0.58 eV wide at half its height in the cold, and 0.61 eV at 300 K. The two states' parabolas cross 1.7 eV up, which is the classical barrier to capture without light. Any error in HSE06's gap passes into these energies. Stiff modes rule the phonons' mean energy, so the Huang–Rhys factor is a lower bound. The hole is taken from its band's edge, though by this method it first traps itself in this crystal, by 0.26 eV, which would lower the zero-phonon line by as much. In our tests in GaN, this method's emission peaks were 0.15 to 0.9 eV too low.", "By this method an electron also traps itself in the perfect crystal, by 0.31 eV, so no more than the rest of its depth binds it to the defect.", "With the Fermi level at the valence-band top, the formation energy is 6.46 eV at a charge of −1. By these runs that charge is never stable, and in a larger cell the defect may not keep it.", "H₂ is taken as no richer than at 1000 K and 1 bar, and all else is at 0 K. Steam and hydrogen's other gaseous compounds are counted only as solids at 0 K, so in a crystal that hydrogen reduces easily the true formation energy is higher. With the Fermi level less than 1.99 eV above the valence-band top its energy is below zero, so it would form until it had pushed the Fermi level back."]}, "run_times": {"this_property": ["Our DFT code, r²SCAN single point (12 atoms, 4×4×4 k-mesh): 6 s on 4 vCPUs (Intel Xeon Platinum 8375C).", "Our DFT code, HSE06 single point with band energies (12 atoms, 4×4×4 k-mesh, bands at 1 k-point): 25 s on 16 vCPUs (Intel Xeon).", "Our DFT code, r²SCAN single point with band energies (12 atoms, 5×5×5 k-mesh, bands at 4 k-points): 8 s on 4 vCPUs (Intel Xeon 6975P-C).", "Our DFT code, r²SCAN DFPT Γ-point phonons, permittivity and Born charges with their ground state (12 atoms, 108 k-points, further k-points of its own for the field's response): 29 s on 16 vCPUs (Intel Xeon).", "pydefect, finite-size charge corrections, 26 runs: 2 to 3 s each on 4 vCPUs (Intel Xeon), summing to 56 s.", "Its runs, timed or not, include those on the perfect crystal, and any on an element, but not those behind its hull of competing phases."]}}